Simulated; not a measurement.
{"formula": "LiY2AgS4", "space_group": "P2/m", "property": "spin–orbit splittings at the band edges", "method": {"name": "r²SCAN with spin–orbit coupling", "program": "dft", "known_error": "In our tests on 11 semiconductors with no atom heavier than tellurium, r²SCAN's split-off energies were typically 5% under the measured ones (in Carrier and Wei, arXiv:cond-mat/0403409), while its gaps are usually too narrow, and its spin splittings have had only one test against measurement (Sakano et al., arXiv:1205.3005)."}, "notes": ["The bands, and so the gap, were made self-consistent with spin–orbit coupling, with no atom moved.", "The crystal has an inversion, which with time reversal keeps every level twofold, so no band's spins are split.", "Coordinates of k are in the reciprocal axes of the conventional cell.", "The remaining notes are on the crystal's structure and ground state.", "r²SCAN puts Cu's and Ag's filled d levels too high, so such a compound's gap is typically 0.6 to 1.1 eV too narrow, and can close."], "structure": {"cell": {"a": 6.616, "b": 3.959, "c": 6.854, "beta": 110.28}, "sites": [["Li", "1a", 0, 0, 0], ["Ag", "1f", 0, 0.5, 0.5], ["Y", "1e", 0.5, 0.5, 0], ["Y", "1g", 0.5, 0, 0.5], ["S", "2m", 0.2562, 0, 0.7552], ["S", "2n", 0.2559, 0.5, 0.2483]], "relaxed_in": "r²SCAN", "starting_structure": "a calculated one from the Alexandria database"}, "values": {"r²SCAN_gap_without_the_coupling_eV": 2.02, "r²SCAN_gap_with_the_coupling_eV": 2.01, "valence_top_at": "zone-boundary point k = (0, 0, 0.5)", "conduction_bottom_at": "Γ", "valence_spin_splitting_meV": 0, "valence_spin_splitting_coefficient_α_eV_Å": 0, "conduction_spin_splitting_meV": 0, "conduction_spin_splitting_coefficient_α_eV_Å": 0}, "ground_state": {"method": "r²SCAN", "program": "dft", "energy_above_hull_meV_per_atom": 20, "magnetic_order": "none"}, "notes_on_the_results": {"notes": ["Without the coupling, neither edge is a threefold level that lies clear of the other bands, so no split-off energy is given."]}, "run_times": {"this_property": ["r²SCAN+SOC single point with band energies (8 atoms, 54 k-points, with a search for the band edges over many further k-points): 8 s on 16 vCPUs (Intel Xeon)."]}}